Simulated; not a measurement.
{"formula": "C14H10O10", "space_group": "P-1", "property": "effective masses", "method": {"name": "r²SCAN+rVV10 without spin–orbit coupling or phonons, as the bare bands' conductivity masses, averaged over each edge's carriers at 300 K", "program": "The DFT code and BoltzTraP2 26.3.1"}, "notes": ["A carrier's mass is the harmonic mean over directions.", "The distance to the next band is the least at one k-point, among the states within 0.1 eV of the edge.", "Coordinates of k are in the reciprocal axes of the conventional cell.", "The remaining notes are on the crystal's structure and ground state.", "In a crystal of molecules, the gap in r²SCAN+rVV10 was typically 35 to 45% narrower than by G₀W₀ in our tests."], "caution": "Some of these results are doubtful; see the notes after them.", "structure": {"cell": {"a": 4.589, "b": 7.518, "c": 9.138, "alpha": 101.46, "beta": 96.13, "gamma": 103.98}, "sites": [["C", "2i", 0.0451, 0.4734, 0.2847], ["C", "2i", 0.0592, 0.362, 0.7028], ["C", "2i", 0.0679, 0.6785, 0.8391], ["C", "2i", 0.2814, 0.3567, 0.8163], ["C", "2i", 0.286, 0.6683, 0.9537], ["C", "2i", 0.3923, 0.5071, 0.9417], ["C", "2i", 0.3948, 0.817, 0.0894], ["H", "2i", 0.0164, 0.1974, 0.1509], ["H", "2i", 0.2307, 0.7716, 0.4798], ["H", "2i", 0.2663, 0.1025, 0.4451], ["H", "2i", 0.3251, 0.3638, 0.3899], ["H", "2i", 0.4002, 0.0858, 0.2951], ["O", "2i", 0.0544, 0.7867, 0.4147], ["O", "2i", 0.2602, 0.4823, 0.3985], ["O", "2i", 0.305, 0.9585, 0.1187], ["O", "2i", 0.3875, 0.1996, 0.8024], ["O", "2i", 0.4242, 0.1682, 0.3974]], "relaxed_in": "r²SCAN+rVV10", "starting_structure": "a measured one from the Crystallography Open Database"}, "values": {"electron_mass_mₑ": 2.5, "electron_masses_by_direction_mₑ": {"at 6° from a": 1.5, "at 17° from the normal to the ac plane": 2.2, "at 6° from the normal to the ab plane": 16}, "electron_density_of_states_mass_mₑ": 3.0, "effective_density_of_conduction_states_at_300_K_per_cm3": 1.3e+20, "conduction_bottom_at": "zone-boundary point k = (0.5, 0, 0)", "distance_to_the_next_conduction_band_eV": 0.86, "hole_mass_mₑ": 4.4, "hole_masses_by_direction_mₑ": {"at 31° from [101]": 2.0, "at 7° from [10−1]": 7.7, "at 4° from the normal to the ac plane": 16}, "hole_density_of_states_mass_mₑ": 6.9, "effective_density_of_valence_states_at_300_K_per_cm3": 4.5e+20, "valence_top_at": "near k = (0.33, 0.03, −0.42)", "distance_to_the_next_valence_band_eV": 0.41}, "ground_state": {"method": "r²SCAN+rVV10", "program": "dft", "energy_above_hull_meV_per_atom": 151, "magnetic_order": "none"}, "notes_on_the_results": {"on_the_method": {"known_error": "We have no test on crystals of molecules or on bands as narrow as its holes', whose masses depend strongly on the functional, and whose real carriers often hop as small polarons."}}, "run_times": {"this_property": ["r²SCAN+rVV10 single point with band energies, 6 runs (34 atoms, 36 k-points): from 6 s (bands at 1 k-point) to 22 s (bands at 320 k-points) on 16 vCPUs, summing to 88 s.", "BoltzTraP2, band interpolation and Boltzmann transport (34 atoms, 3 bands, 624 irreducible k-points): 8 s on 4 vCPUs (AMD EPYC).", "Together these used 24 vCPU-minutes."]}}